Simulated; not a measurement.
{"formula": "Sr3Ru2Sn7", "space_group": "Cmmm", "property": "plasma frequency and Fermi velocity", "method": {"name": "r²SCAN", "program": "The DFT code and BoltzTraP2 26.3.1", "known_error": "In our tests on 28 metals, its plasma frequencies missed the measured ones by 13% in the median and were mostly too high, most of all in the magnets Fe and FeSn, at 1.7 and 2.6 times the measured."}, "notes": ["BoltzTraP2 interpolated the bands from 818 irreducible k-points. The sums over the Fermi surface are at 300 K, without spin–orbit coupling. The plasma frequency is Drude's, unscreened. All electrons are taken to have one mean free path λ, which isn't calculated. Correlations that make electrons heavier are left out."], "structure": {"cell": {"a": 4.76, "b": 28.076, "c": 4.801}, "sites": [["Sr", "2a", 0, 0, 0], ["Sr", "4j", 0, 0.317, 0.5], ["Ru", "4i", 0, 0.1257, 0], ["Sn", "2c", 0.5, 0, 0.5], ["Sn", "4i", 0, 0.2179, 0], ["Sn", "4i", 0, 0.412, 0], ["Sn", "4j", 0, 0.0874, 0.5]], "relaxed_in": "r²SCAN", "starting_structure": "a calculated one from the Alexandria database"}, "values": {"plasma_frequency_eV": 3.15, "rms_fermi_velocity_1e5_m_per_s": 4.12, "resistivity_times_mean_free_path_1e-16_ohm_m2": 21.7, "lowest_plasma_frequency_eV": 2.12, "highest_plasma_frequency_eV": 3.57, "resistivity_times_mean_free_path_along_best_axis_1e-16_ohm_m2": 17.1, "resistivity_times_mean_free_path_along_worst_axis_1e-16_ohm_m2": 46.0}, "ground_state": {"method": "r²SCAN", "program": "dft", "energy_above_hull_meV_per_atom": 51, "magnetic_order": "none"}, "notes_on_the_results": {"notes": ["The plasma frequency is 3.57 eV along c, 3.54 along a and 2.12 along b, with a root mean square of 3.15. On their own k-mesh, these sums have 0.60 states per eV and atom at the Fermi level.", "The resistivity times λ is 17.1 × 10⁻¹⁶ Ω m² along a, 17.2 along c and 46.0 along b, with a harmonic mean of 21.7."]}, "run_times": {"this_property": ["r²SCAN single point with band energies, 7 runs (12 atoms, 160 k-points): from 17 s (bands at 60 k-points) to 38 s (bands at 818 k-points) on 16 vCPUs (AMD EPYC), summing to 2.9 min.", "BoltzTraP2, band interpolation and Boltzmann transport, 4 runs (12 atoms, 7 bands): from 3 s (60 irreducible k-points) to 8 s (818 irreducible k-points) on 4 vCPUs (AMD EPYC), summing to 19 s.", "Together these used 48 vCPU-minutes."]}}